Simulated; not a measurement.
{"fragment": "cyclo[CH(SiCl3)CHCHCHCH]", "formula": "SiC5H5Cl3", "face": "tetragonal MoSi₂(112)", "about": "Part of a network of reactions for the thermal atomic layer deposition of MoSi2 on itself. The slab was cut from the crystal at rev-vdW-DF2's lattice (a = 3.215, c = 7.867 Å), and is 8.3 Å thick, with its lowest 57% of atoms held and Si outermost. In rev-vdW-DF2 it had the lowest surface energy of 19 endings of 9 low-index faces that aren't polar, each in its smallest cell, at chemical potentials midway between those of the film's equilibria with its two neighbouring solids. In rev-vdW-DF2's tests of this slab with Cl, CO and an adatom, a finer k-mesh than the energies' moved an energy of adsorption by up to 0.02 eV (1.8%), a wider cell (where the site was the same) by 0.03 eV (2.3%), and more held layers by 0.09 eV (7.4%), where the percentages are of those energies' mean size. Its outer atoms shift off their symmetric places, in patterns that lie within 0.02 eV a cell of one another. The film is taken to be this form of the crystal, though it may grow in another, or be amorphous.", "method": "Plane-wave PAW DFT. rev-vdW-DF2 made the structures and vibrations, from starts that learned potentials proposed, and r²SCAN+rVV10, optB88-vdW and RPBE are single points on those structures. optB88-vdW is close kin to rev-vdW-DF2, so their agreement shows little, and RPBE has no dispersion, so it binds large fragments too weakly. A star marks what is adsorbed. Each fragment is alone in its cell on a clean face, where a film that grows is crowded and rough. Energies are electronic, with no zero-point energy unless they say so. The slab is Mo24Si60, with its lowest 48 atoms held, in a cell of 1.24 nm² by 27.5 Å, with a dipole correction. Its k-mesh is 2×2 shifted for structures and 3×3 for energies, which are extrapolated from a Gaussian smearing of 0.2 eV. Each energy had a search for lower electronic states. rev-vdW-DF2's also tested for a magnet, and the other methods have spin only where it found one. Free molecules and solids were relaxed in rev-vdW-DF2 too, in cells and meshes of their own, and each method has one cutoff for them and the slab. Atoms count as bonded within 1.22 times the sum of their covalent radii plus 0.1 Å, and hollows of different stacking aren't told apart. Wavenumbers are with the slab held still, so by the reduced mass the stretch of a bond to one of its atoms is too low, by up to about half where that atom is much the lighter.", "search": "The learned potential PET-MAD relaxed 112 starts, which were made by bringing the free molecule down onto the face, so a form that lies behind a barrier isn't among them. It then tried 96 changes to the lowest. Another learned potential relaxed 144 more starts. DFT relaxed 5 of the proposed structures.", "known_errors": ["Against 9 binding energies of H, O and small molecules on Ru, Rh and Ir, derived from measurements, the mean absolute error was 0.33 eV (29% of the mean size) in rev-vdW-DF2, 0.49 (43%) in r²SCAN+rVV10, 0.33 (29%) in optB88-vdW and 0.29 (25%) in RPBE. In rev-vdW-DF2, all of them were too strong. RPBE's error is mostly that of NH₃ and two alkanes, which it binds too weakly or not at all. In rev-vdW-DF2, 7 differences between them of over 0.2 eV (0.61 on average) were 25% off, and 100% had the right sign. So rev-vdW-DF2 missed our pass mark (0.2 eV and 25%, with differences under 50% off and 85% right in sign). Trends between faces are barely tested. No measured case had a halogen, a precursor or a large ligand, or was on Mo or a compound.", "A random 75 early fragments were searched again, about three times as hard and from another seed. In rev-vdW-DF2 that found a state over 0.1 eV lower (3% of a mean formation energy) in 6 of them, by at most 0.8 eV. The larger ones among them had had about 50 to 65 starts on PET-MAD, where later ones have 112."], "adsorption_energy_eV": {"reaction": "cyclo[CH(SiCl3)CHCHCHCH](g) → cyclo[CH(SiCl3)CHCHCHCH]*", "rev-vdW-DF2": -1.91, "r²SCAN+rVV10": -2.01, "optB88-vdW": -1.98, "RPBE": -0.59, "range": "1.42 eV, 88% of their mean size (0.10 eV without RPBE)", "signs": "agree"}, "formation_energy_eV": {"reaction": "3 HCl(g) + SiH4(g) + 5 CH4(g) → cyclo[CH(SiCl3)CHCHCHCH]* + 11 H2(g)", "rev-vdW-DF2": 1.53, "r²SCAN+rVV10": 2.07, "optB88-vdW": 1.33, "RPBE": 3.92, "range": "2.59 eV, 117% of their mean size (0.74 eV without RPBE)", "signs": "agree"}, "desorption": {"about": "Whole, by detailed balance with an ideal gas, assuming that every collision sticks with no barrier, on 15 sites a nm². It may react sooner. The adsorbate's atoms vibrate harmonically on a rigid slab, with imaginary modes and those under 50 cm⁻¹ raised to that, which understates the entropy of what is loosely bound.", "°C": [200, 300, 400], "rev-vdW-DF2_zero_point_change_on_adsorbing_eV": 0.03, "free_energy_of_adsorption_at_10_Pa_eV": {"rev-vdW-DF2": [-0.4, -0.09, 0.22], "r²SCAN+rVV10": [-0.5, -0.19, 0.12], "optB88-vdW": [-0.47, -0.16, 0.15]}, "log10_rate_constant_per_s": {"rev-vdW-DF2": [-0.5, 2.9, 5.3], "r²SCAN+rVV10": [-1.6, 2.0, 4.5], "optB88-vdW": [-1.2, 2.3, 4.8], "range": [1.1, 0.9, 0.8]}, "unbound_at_this_structure_or_too_weakly_bound_for_a_rate_in": ["RPBE"]}, "in_rev-vdW-DF2": {"bonded": "C to 1 Si (×2)", "bonds_to_the_slab_Å": {"C7–Si(s)": [2.0], "C13–Si(s)": [2.0]}, "own_bonds_Å": {"Cl1–Si2": 2.06, "Si2–Cl3": 2.06, "Si2–Cl4": 2.05, "Si2–C5": 1.86, "C5–C7": 1.56, "C7–C9": 1.49, "C9–C11": 1.35, "C5–C13": 1.56, "C11–C13": 1.49}, "bader_charge_e": -1.1, "bader_charges_e": {"Cl1": -0.74, "Si2": 2.8, "Cl3": -0.74, "Cl4": -0.73, "C5": -0.69, "C7": -0.53, "C9": -0.05, "C11": -0.05, "C13": -0.53}, "work_function_eV": {"clean": 4.58, "with_it": 4.63}, "largest_move_of_a_slab_atom_Å": 0.54, "wavenumbers_cm-1": "24 27 30 78 91 97 142 154 176 190 233 275 291 346 425 540 555 562 626 708 755 764 769 887 908 909 982 999 1023 1060 1095 1140 1147 1198 1239 1319 1543 2797 2942 2945 3093 3112", "poses_and_their_eV_above_it_on_the_structures_mesh": [["C to 1 Si (×2)", 0.0], ["C to 1 Si (×2)", 0.22], ["C to 1 Si (×2)", 0.56], ["C to 1 Si (×2)", 0.61]], "structure_Å": "Cl1 0.00 0.00 3.60; Si2 0.27 -2.04 3.66; Cl3 2.30 -2.42 3.63; Cl4 -0.51 -2.77 5.40; C5 -0.50 -2.80 2.14; H6 0.03 -2.26 1.33; C7 -2.05 -2.57 2.06; H8 -2.42 -1.76 2.71; C9 -2.59 -3.92 2.38; H10 -3.66 -4.10 2.53; C11 -1.64 -4.88 2.37; H12 -1.83 -5.94 2.51; C13 -0.29 -4.34 2.05; H14 0.51 -4.73 2.70; Si(s) -2.52 -2.08 0.18; Si(s) 0.20 -4.81 0.17"}, "run_times": ["a search for a fragment's poses with the learned potential PET-MAD (98 atoms): 710 s on 16 vCPUs (AMD EPYC).", "relaxations with a learned potential, and not DFT (98 atoms): 21 s on one shared H100.", "rev-vdW-DF2 relaxation of a slab, 6 runs (84 to 98 atoms): 23 to 1,070 s each on 16 vCPUs (AMD EPYC, Intel Xeon).", "rev-vdW-DF2 single point on a slab, with a search for lower electronic states, 3 runs (84 to 98 atoms): 18 to 431 s each on 16 vCPUs (AMD EPYC, Intel Xeon).", "r²SCAN+rVV10 single point on a slab, with a search for lower electronic states, 2 runs (84 to 98 atoms): 121 to 123 s each on 16 vCPUs (AMD EPYC).", "optB88-vdW single point on a slab, with a search for lower electronic states, 2 runs (84 to 98 atoms): 34 to 96 s each on 16 vCPUs (AMD EPYC).", "RPBE single point on a slab, with a search for lower electronic states, 2 runs (84 to 98 atoms): 23 to 54 s each on 16 vCPUs (AMD EPYC, Intel Xeon).", "rev-vdW-DF2 force constants of an adsorbate by finite differences in the DFT code, 3 runs (98 atoms): 318 to 822 s each on 16 vCPUs (AMD EPYC, Intel Xeon)."]}